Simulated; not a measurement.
{"formula": "CuHfF6", "space_group": "Fm-3m", "property": "refractive index and optical absorption", "method": {"name": "r²SCAN by independent particles, moved to HSE06's gap, without excitons, local fields, phonons or spin–orbit coupling", "program": "dft", "known_error": "We have no test on magnets, and in our tests on 54 other crystals with direct gaps over 1.2 eV, it missed the refractive index measured below the gap by 3% on average."}, "notes": ["The onsets share the error of HSE06's gap. In our tests on 44 magnetic insulators of 3d metals, HSE06 missed the measured gap, mostly an edge of absorption, by 0.7 eV on average, and was usually too wide.", "Coordinates of k are in the reciprocal axes of the conventional cell.", "The remaining notes are on the crystal's structure and ground state.", "r²SCAN can choose the wrong magnetic order, or give one to a crystal that really has none."], "caution": "Some of these results are doubtful; see the notes after them.", "structure": {"cell": {"a": 8.013}, "sites": [["Cu", "4a", 0, 0, 0], ["Hf", "4b", 0.5, 0.5, 0.5], ["F", "24e", 0.2504, 0, 0]], "relaxed_in": "r²SCAN", "starting_structure": "a calculated one from the Open Quantum Materials Database"}, "values": {"refractive_index_at_long_wavelengths": 1.42, "electronic_permittivity": 2.01, "refractive_index_at_589_nm": 1.43, "abbe_number": 67, "onset_of_direct_absorption_at_1_per_μm_eV": 4.49, "onset_above_band_gap_eV": 0.18, "onset_of_direct_absorption_at_10_per_μm_eV": 4.63, "direct_absorption_at_589_nm_per_μm": 0, "efficiency_of_an_ideal_solar_cell_0.5_μm_thick_by_direct_absorption_percent": 0.0}, "ground_state": {"method": "r²SCAN", "program": "dft", "energy_above_hull_meV_per_atom": 49, "magnetic_order": "ferromagnetic", "kind_of_order_is_decided_in_this_method": false}, "notes_on_the_results": {"notes": ["Every transition is moved up by 3.46 eV, which makes the least direct gap 4.48 eV, as in HSE06. The band gap in HSE06 is 4.31 eV, and without phonons nothing is absorbed between the two.", "The transition across r²SCAN's least direct gap, at a point near k = (0.48, 0.48, 0), is forbidden or nearly so: its Kane energy 2|p|²/m is under 0.01 eV. No transition at that point up to 3.0 eV higher has a mean Kane energy of 1 eV.", "Some polarisation reaches 1 per μm at 4.48 eV, but from 4.96 to 7.66 eV none does, and only at 7.72 eV do they all. In between, the strongest absorption falls back to 0.00 per μm, at 5.12 eV.", "Up to 11 eV, the mean ε₂, smoothed, has peaks of 0.57 at 4.7 eV, 0.29 at 8.0 eV and 0.91 at 9.7 eV.", "The shift exceeds the gap that it corrects, so the strength of the absorption near the edge is uncertain. Where that absorption is strong, the index is uncertain too, even at long wavelengths. In a magnet one shift for all transitions is crude, and those within an ion's own shell, which colour many such crystals, are missing. Its magnetic order, with its orbitals, has less symmetry than the given structure, and so adds to any difference between polarisations. Domains, or warmth, would average that part out.", "The order of its spins splits polarisations that the given structure makes alike, so the spread of the onsets is unsure, and the birefringence may owe something to that order.", "A weaker band lies below the main absorption, and the onset at 1 per μm may be either's.", "The remaining notes are on the crystal's structure and ground state.", "Another structure of this formula, one built by analogy in space group R-3, lies 7 meV per atom below the crystal.", "The magnetic order is undecided, since the lowest states are too close to rank with confidence.", "A distortion to a lower symmetry strains the crystal by up to 2.5% and shifts atoms by up to 0.07 Å, which is averaged out in the structure that is given.", "Without a U, the gap in r²SCAN of a compound with moments on an open d shell can be several times too narrow."]}, "run_times": {"this_property": ["HSE06 single point with band energies (8 atoms, 75 k-points, bands at 5 k-points, spin-polarised): 36 s on 16 vCPUs (AMD EPYC).", "r²SCAN single point with independent-particle optics, 2 runs (8 atoms, 7×7×7 k-mesh, spin-polarised): 38 s (1 k-point for the optics, 17 empty bands) and 3.1 min (32 empty bands) on 4 vCPUs (AMD EPYC).", "Together these used 25 vCPU-minutes."]}}